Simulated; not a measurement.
{"formula": "Li3AlAs2", "space_group": "Ibam", "property": "Bader charges", "method": {"name": "r²SCAN, with Bader's analysis of the density", "program": "our DFT code", "known_error": "In our tests on over 100 crystals, our DFT code's and VASP's mean charges of an element differed by 0.01 e in the median, and by about 0.3 e at most, in perchlorates, where our DFT code's match a calculation with all the electrons."}, "notes": ["A Bader charge is not an oxidation state: in a salt it's usually smaller, and in an alloy it also counts how the atoms share the space.", "Our own script averages the atoms' charges, and gives any maximum of the density on a bond between two like atoms of a non-metal or metalloid to those atoms.", "The remaining notes are on the crystal's structure and ground state.", "The gap in r²SCAN is typically 20 to 30% too narrow, by our tests."], "values": {"mean_charges_e": {"Li": 0.88, "Al": 1.99, "As": -2.31}, "mean_basin_volumes_Å3": {"Li": 4.0, "Al": 7.2, "As": 44.0}}, "structure": {"cell": {"a": 5.624, "b": 12.885, "c": 5.904}, "sites": [["Li", "4a", 0, 0, 0.25], ["Li", "8j", 0.2454, 0.1813, 0], ["Al", "4b", 0.5, 0, 0.25], ["As", "8j", 0.2326, 0.3831, 0]], "relaxed_in": "r²SCAN", "starting_structure": "a calculated one, made by putting other elements into a structure from the Materials Project or the Crystallography Open Database and relaxing it with the learned potential PET-OMat"}, "ground_state": {"method": "r²SCAN", "program": "our DFT code", "energy_above_hull_meV_per_atom": 0, "magnetic_order": "none"}, "run_times": {"this_property": ["Our DFT code, r²SCAN single point with Bader charges (12 atoms, 200 k-points): 32 s on 4 vCPUs (Intel Xeon)."]}}